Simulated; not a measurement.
{"formula": "CsScCrCl6", "space_group": "C2", "property": "refractive index and optical absorption", "method": {"name": "r²SCAN+U+rVV10 by independent particles, moved to HSE06's gap, without excitons, local fields, phonons or spin–orbit coupling", "program": "dft", "known_error": "We have no test on magnets, and in our tests on 54 other crystals with direct gaps over 1.2 eV, it missed the refractive index measured below the gap by 3% on average."}, "notes": ["In a magnet one shift for all transitions is crude, and those within an ion's own shell, which colour many such crystals, are missing.", "The onsets share the error of HSE06's gap. In our tests on 44 magnetic insulators of 3d metals, HSE06 missed the measured gap, mostly an edge of absorption, by 0.7 eV on average, and was usually too wide.", "Coordinates of k are in the reciprocal axes of the conventional cell.", "The remaining notes are on the crystal's structure and ground state.", "In our tests on five chlorides and bromides, the gap in r²SCAN with a U was up to 1.5 eV too narrow.", "r²SCAN+U+rVV10 can choose the wrong magnetic order, or give one to a crystal that really has none."], "caution": "The crystal's structure or ground state is in some doubt; see the notes after the results.", "structure": {"cell": {"a": 6.657, "b": 10.902, "c": 7.766, "beta": 92.88}, "sites": [["Cs", "2a", 0, 0, 0], ["Sc", "2b", 0, 0.3452, 0.5], ["Cr", "2b", 0, 0.6848, 0.5], ["Cl", "4c", 0.128, 0.5236, 0.6839], ["Cl", "4c", 0.1714, 0.2067, 0.704], ["Cl", "4c", 0.1855, 0.8383, 0.6677]], "relaxed_in": "r²SCAN+U+rVV10 (U = 1 eV on Cr)", "starting_structure": "a calculated one from the Alexandria database"}, "values": {"refractive_index_at_long_wavelengths": 1.66, "electronic_permittivity": 2.77, "refractive_index_at_589_nm": 1.69, "refractive_index_at_589_nm_by_polarisation": {"at 42° from c": 1.66, "at 45° from a": 1.7, "along b": 1.7}, "birefringence_at_long_wavelengths": 0.037, "birefringence_at_589_nm": 0.043, "abbe_number": 35, "onset_of_direct_absorption_at_1_per_μm_eV": 3.32, "onset_above_band_gap_eV": 0.05, "onset_of_direct_absorption_at_10_per_μm_eV": 6.03, "direct_absorption_at_589_nm_per_μm": 0, "efficiency_of_an_ideal_solar_cell_0.5_μm_thick_by_direct_absorption_percent": 0.6}, "ground_state": {"method": "r²SCAN+U+rVV10", "program": "dft", "energy_above_hull_meV_per_atom": 42, "magnetic_order": "ferromagnetic", "kind_of_order_is_decided_in_this_method": false}, "notes_on_the_results": {"notes": ["Every transition is moved up by 1.65 eV, which makes the least direct gap 3.31 eV, as in HSE06. The band gap in HSE06 is 3.26 eV, and without phonons nothing is absorbed between the two.", "The transition across r²SCAN+U+rVV10's least direct gap, at a point near k = (0, 0.72, 0.5), is weak: its Kane energy 2|p|²/m is 0.01 eV, as a mean over polarisations. No transition at that point up to 3.0 eV higher has a mean Kane energy of 1 eV.", "The polarisations' onsets lie close together: their spread, from where one reaches 1 per μm to where all do, is 0.04 eV.", "Up to 10 eV, the mean ε₂, smoothed by 0.1 eV, has peaks of 0.22 at 3.9 eV, 0.20 at 5.0 eV, 2.7 at 6.8 eV and 3.2 at 8.4 eV.", "The remaining notes are on the crystal's structure and ground state.", "The magnetic order is undecided, since the lowest states are too close to rank with confidence."]}, "run_times": {"this_property": ["HSE06 single point with band energies (9 atoms, 30 k-points, bands at 5 k-points, spin-polarised): 42 s on 16 vCPUs (Intel Xeon).", "r²SCAN+U+rVV10 single point with independent-particle optics (9 atoms, 144 k-points, 36-point k-mesh for the optics, 100 bands, k·p interpolation between the k-points, spin-polarised): 65 s on 16 vCPUs (Intel Xeon).", "r²SCAN+U+rVV10 single point with independent-particle optics (9 atoms, 144 k-points, 1 k-point for the optics, 28 empty bands, spin-polarised): 61 s on 16 vCPUs (Intel Xeon).", "Together these used 45 vCPU-minutes."]}}